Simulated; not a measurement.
{"formula": "Ag3VO4", "space_group": "I-42m", "property": "infrared spectrum", "method": {"name": "r²SCAN, from the harmonic vibrations at Γ and the Born charges", "program": "dft", "known_error": "In our tests of r²SCAN on 200 measured infrared and Raman lines of 41 crystals, half of the frequencies were within 1.6% and nine in ten within 7%, soft ones worst, but no intensity was compared with a measurement."}, "notes": ["By symmetry, the optical modes are 2A1 + 2B1, seen in Raman spectra alone; 4B2 + 6E, seen in both Raman and infrared spectra; and A2, seen in neither.", "Only a few kinds of bond are examined in naming a mode's motion, so it may also stretch others.", "The lines are at their harmonic, transverse frequencies, and a negative one is imaginary. Stability away from Γ wasn't calculated. Intensities are areas, averaged over directions and for a mole of the formula as it's written. A relative one has the largest as 100, and is null where symmetry forbids the line. Brackets give the direction of the field that is absorbed. Only the main shares of the kinetic energy are given.", "The remaining notes are on the crystal's structure and ground state.", "A real form can lie above another if it is made at high pressure or temperature. DFT can also misrank two forms, as r²SCAN puts rutile above anatase, and hcp Co above bcc.", "r²SCAN puts Cu's and Ag's filled d levels too high, so such a compound's gap is typically 0.8 to 1.5 eV too narrow, and can close."], "caution": "The crystal's structure or ground state is in some doubt; see the notes after the results.", "values": {"infrared_active_lines": 10, "strongest_line_cm-1": null, "as_calculated_for_the_unstable_structure": {"strongest_line_cm-1": 738, "its_intensity_km_per_mol": 3114, "total_intensity_km_per_mol": 5289, "highest_polar_longitudinal_frequency_cm-1": 825, "lines": [{"frequency_cm-1": -35, "symmetry": "B2 (∥ c)", "relative_intensity": 0, "raman_active": true, "kinetic_energy": "Ag 85%"}, {"frequency_cm-1": -32, "symmetry": "E (⊥ c)", "relative_intensity": 0, "raman_active": true, "kinetic_energy": "Ag 89%"}, {"frequency_cm-1": 58, "symmetry": "E (⊥ c)", "relative_intensity": 0, "raman_active": true, "kinetic_energy": "Ag 89%"}, {"frequency_cm-1": 71, "symmetry": "B1", "relative_intensity": null, "raman_active": true, "kinetic_energy": "Ag 97%"}, {"frequency_cm-1": 147, "symmetry": "E (⊥ c)", "relative_intensity": 10, "raman_active": true, "kinetic_energy": "Ag 36%, O 34%, V 30%", "motion": "shifts VO₄ groups"}, {"frequency_cm-1": 166, "symmetry": "B2 (∥ c)", "relative_intensity": 4, "raman_active": true, "kinetic_energy": "Ag 41%, O 32%, V 27%", "motion": "shifts VO₄ groups"}, {"frequency_cm-1": 246, "symmetry": "E (⊥ c)", "relative_intensity": 0, "raman_active": true, "kinetic_energy": "O 88%", "motion": "turns VO₄ groups"}, {"frequency_cm-1": 286, "symmetry": "A2", "relative_intensity": null, "raman_active": false, "kinetic_energy": "O 100%", "motion": "turns VO₄ groups"}, {"frequency_cm-1": 324, "symmetry": "B2 (∥ c)", "relative_intensity": 1, "raman_active": true, "kinetic_energy": "O 82%, V 18%", "motion": "bends VO₄ groups"}, {"frequency_cm-1": 347, "symmetry": "E (⊥ c)", "relative_intensity": 4, "raman_active": true, "kinetic_energy": "O 84%", "motion": "bends VO₄ groups"}, {"frequency_cm-1": 368, "symmetry": "B1", "relative_intensity": null, "raman_active": true, "kinetic_energy": "O 97%", "motion": "bends VO₄ groups"}, {"frequency_cm-1": 368, "symmetry": "A1", "relative_intensity": null, "raman_active": true, "kinetic_energy": "O 100%", "motion": "bends VO₄ groups"}, {"frequency_cm-1": 738, "symmetry": "E (⊥ c)", "relative_intensity": 100, "raman_active": true, "kinetic_energy": "O 64%, V 36%", "motion": "stretches V–O antisymmetrically"}, {"frequency_cm-1": 741, "symmetry": "B2 (∥ c)", "relative_intensity": 50, "raman_active": true, "kinetic_energy": "O 65%, V 35%", "motion": "stretches V–O antisymmetrically"}, {"frequency_cm-1": 795, "symmetry": "A1", "relative_intensity": null, "raman_active": true, "kinetic_energy": "O 100%", "motion": "stretches V–O symmetrically"}]}}, "structure": {"cell": {"a": 4.975, "c": 9.804}, "sites": [["Ag", "2a", 0, 0, 0], ["Ag", "4d", 0, 0.5, 0.25], ["V", "2b", 0, 0, 0.5], ["O", "8i", 0.2003, 0.2003, 0.3988]], "relaxed_in": "r²SCAN", "starting_structure": "a measured one from the Crystallography Open Database"}, "ground_state": {"method": "r²SCAN", "program": "dft", "energy_above_hull_meV_per_atom": 37, "magnetic_order": "none"}, "notes_on_the_results": {"notes": ["No line or strength counts as a value, since the structure is unstable.", "The Born charges, as means over directions and each element's atoms, are 1.24 for Ag, 4.29 for V and −2.00 for O. A line's dipole needn't follow from the mean Born charges, since their principal values run from 0.75 to 1.50 for Ag and from −3.79 to −1.07 for O.", "An imaginary frequency means that in r²SCAN the crystal would distort along that vibration. Moving the atoms along the vibration at 35i cm⁻¹ would lower the space group to Fmm2.", "The remaining notes are on the crystal's structure and ground state.", "The crystal lies 37 meV per atom above another structure of this formula, a measured one (COD 4001677) in space group C2/c."]}, "run_times": {"this_property": ["r²SCAN DFPT Γ-point phonons, permittivity and Born charges with their ground state (8 atoms, 200 k-points, further k-points of its own for the field's response): 40 s on 16 vCPUs (AMD EPYC).", "r²SCAN DFPT Γ-point phonons with their ground state (8 atoms, 800 k-points): 73 s on 16 vCPUs (AMD EPYC).", "Together these used 30 vCPU-minutes."]}}